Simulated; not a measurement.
{"material": "amorphous B₀.₅Mg₀.₅O₀.₉₁N₀.₂₃ on 4H-SiC", "family": "amorphous insulators on GaN and silicon carbide", "design": {"channel": "4H-SiC", "host": "B", "guest": "Mg", "share": 0.5, "nitrogen": 0.2}, "what": "one periodic stack of amorphous B₀.₅Mg₀.₅O₀.₉₁N₀.₂₃ and 4H-SiC(0001), with two interfaces", "formula": "Mg30B30C120H24N16O63Si120", "method": "Quenched from the melt with the learned potential PET-MAD, and partly relaxed in r²SCAN with the channel's inner planes held. The barriers use this stack's line-up, HSE06 edges for the channel, and dielectric-dependent PBE0 edges for the vibrating glass. The channel is two mirrored halves, whose backs are capped with hydrogen and face each other across a gap.", "check_against_measurements": {"summary": "Barriers for holes were compared with 18 photoemission values from three groups, mostly of simple oxides on GaN. A change of insulator within one group's values was 0.63 eV off, against 1.03 eV for predicting no change, but among the metal oxides alone it was hardly better than predicting no change. Barriers for electrons failed the same check (1.6 eV off, no better than no change), and oxynitrides, the interface's own dipole and the other properties are unchecked.", "properties": {"barrier for holes": {"bar": "missed, with an error in a change of 0.63 eV, where 0.5 was allowed and predicting no change gives 1.03", "least_change_taken_as_resolved": "0.65 eV"}}, "failed": {"barrier for electrons": "an error in a change of 1.63 eV, against a bar of 0.50 and 1.60 for predicting no change"}}, "known_limit": "Against 12 measured cases on GaN and SiC, ten of this method's conduction edges were within about 0.8 eV, as often high as low. MgO's was about 3 eV too low, and that of an oxide of Al and Ti 1.5 eV too high. So a change in the barrier for electrons between insulators was no better than predicting none.", "caveats": ["By our own rule, a cell is partly crystallised if its cations' strongest Bragg peak is over half a perfect crystal's. Glassy ones have 0.15 to 0.4 of it, and some lie between.", "The hybrid's gaps of these glasses can miss those of real films by about 2 eV either way. Silica's is 9.9 eV against a measured 8.9 (Afanas'ev and Stesmans, 2000), and MgO's barriers on GaN are 2.3 eV for holes and 0.1 for electrons, against a measured 1.2 and 2.8 (Supardan and colleagues, 2019)."], "why_null": "On GaN, this method put the conduction edge about 3 eV too low for MgO, and 1.5 eV too high for an oxide of Al and Ti, so it gives no barrier for electrons for insulators like those.", "quench_ps": 14.1, "partly_crystallised": false, "strongest_bragg_peak_of_the_cations": 0.131, "barriers_ev": {"electrons": null, "holes": 2.419}, "r2scan_gap_at_one_k_point_ev": 2.184, "largest_force_left_ev_angstrom": 0.089, "structure_from_learned_potential": {"lattice_angstrom": [[9.228, 5.328, 0.0], [-9.228, 5.328, 0.0], [0.0, 0.0, 46.318]], "sites_fractional": [["Si", 0.998, 0.5026, 0.592], ["Si", 0.1699, 0.8439, 0.5914], ["Si", 0.9888, 0.9962, 0.5936], ["Si", 0.1655, 0.3304, 0.5931], ["Si", 0.3326, 0.6704, 0.5933], ["Si", 0.3346, 0.1637, 0.5897], ["Si", 0.4946, 0.4994, 0.5914], ["Si", 0.6708, 0.8336, 0.5927], ["Si", 0.5062, 0.0029, 0.5914], ["Si", 0.6559, 0.3309, 0.5914], ["Si", 0.8375, 0.6651, 0.5902], ["Si", 0.8282, 0.1663, 0.5915], ["C", 0.1659, 0.6709, 0.5795], ["C", 0.338, 0.9992, 0.5768], ["C", 0.1626, 0.1617, 0.5792], ["C", 0.3294, 0.5017, 0.5788], ["C", 0.5019, 0.8327, 0.5795], ["C", 0.4956, 0.3345, 0.577], ["C", 0.668, 0.6651, 0.5789], ["C", 0.8293, 0.0013, 0.5775], ["C", 0.6655, 0.1706, 0.5775], ["C", 0.8287, 0.4949, 0.5781], ["C", 0.9991, 0.8343, 0.5781], ["C", 0.9989, 0.3342, 0.5799], ["Si", 0.1669, 0.6677, 0.5378], ["Si", 0.3342, 0.9994, 0.5367], ["Si", 0.1653, 0.1654, 0.5379], ["Si", 0.3324, 0.5003, 0.5377], ["Si", 0.5003, 0.833, 0.5378], ["Si", 0.4993, 0.3336, 0.5367], ["Si", 0.6671, 0.6667, 0.5375], ["Si", 0.8326, 0.0002, 0.5373], ["Si", 0.6663, 0.1675, 0.537], ["Si", 0.8321, 0.4984, 0.5371], ["Si", 0.9999, 0.8339, 0.5373], ["Si", 0.9999, 0.3334, 0.5379], ["C", 0.1667, 0.5, 0.5238], ["C", 0.3333, 0.8333, 0.5238], ["C", 0.1667, 1.0, 0.5238], ["C", 0.3333, 0.3333, 0.5238], ["C", 0.5, 0.6667, 0.5238], ["C", 0.5, 0.1667, 0.5238], ["C", 0.6667, 0.5, 0.5238], ["C", 0.8333, 0.8333, 0.5238], ["C", 0.6667, 1.0, 0.5238], ["C", 0.8333, 0.3333, 0.5238], ["C", 0.0, 0.6667, 0.5238], ["C", 0.0, 0.1667, 0.5238], ["Si", 0.1667, 0.5, 0.4829], ["Si", 0.3333, 0.8333, 0.4829], ["Si", 0.1667, 1.0, 0.4829], ["Si", 0.3333, 0.3333, 0.4829], ["Si", 0.5, 0.6667, 0.4829], ["Si", 0.5, 0.1667, 0.4829], ["Si", 0.6667, 0.5, 0.4829], ["Si", 0.8333, 0.8333, 0.4829], ["Si", 0.6667, 1.0, 0.4829], ["Si", 0.8333, 0.3333, 0.4829], ["Si", 0.0, 0.6667, 0.4829], ["Si", 0.0, 0.1667, 0.4829], ["C", 0.1667, 0.6667, 0.4693], ["C", 0.3333, 0.0, 0.4693], ["C", 0.1667, 0.1667, 0.4693], ["C", 0.3333, 0.5, 0.4693], ["C", 0.5, 0.8333, 0.4693], ["C", 0.5, 0.3333, 0.4693], ["C", 0.6667, 0.6667, 0.4693], ["C", 0.8333, 0.0, 0.4693], ["C", 0.6667, 0.1667, 0.4693], ["C", 0.8333, 0.5, 0.4693], ["C", 0.0, 0.8333, 0.4693], ["C", 0.0, 0.3333, 0.4693], ["Si", 0.1667, 0.6667, 0.4286], ["Si", 0.3333, 0.0, 0.4286], ["Si", 0.1667, 0.1667, 0.4286], ["Si", 0.3333, 0.5, 0.4286], ["Si", 0.5, 0.8333, 0.4286], ["Si", 0.5, 0.3333, 0.4286], ["Si", 0.6667, 0.6667, 0.4286], ["Si", 0.8333, 0.0, 0.4286], ["Si", 0.6667, 0.1667, 0.4286], ["Si", 0.8333, 0.5, 0.4286], ["Si", 0.0, 0.8333, 0.4286], ["Si", 0.0, 0.3333, 0.4286], ["C", 1.0, 0.5, 0.4151], ["C", 0.1667, 0.8333, 0.4151], ["C", 0.0, 0.0, 0.4151], ["C", 0.1667, 0.3333, 0.4151], ["C", 0.3333, 0.6667, 0.4151], ["C", 0.3333, 0.1667, 0.4151], ["C", 0.5, 0.5, 0.4151], ["C", 0.6667, 0.8333, 0.4151], ["C", 0.5, 1.0, 0.4151], ["C", 0.6667, 0.3333, 0.4151], ["C", 0.8333, 0.6667, 0.4151], ["C", 0.8333, 0.1667, 0.4151], ["Si", 1.0, 0.5, 0.3742], ["Si", 0.1667, 0.8333, 0.3742], ["Si", 0.0, 0.0, 0.3742], ["Si", 0.1667, 0.3333, 0.3742], ["Si", 0.3333, 0.6667, 0.3742], ["Si", 0.3333, 0.1667, 0.3742], ["Si", 0.5, 0.5, 0.3742], ["Si", 0.6667, 0.8333, 0.3742], ["Si", 0.5, 1.0, 0.3742], ["Si", 0.6667, 0.3333, 0.3742], ["Si", 0.8333, 0.6667, 0.3742], ["Si", 0.8333, 0.1667, 0.3742], ["C", 0.1667, 0.6667, 0.3606], ["C", 0.3333, 0.0, 0.3606], ["C", 0.1667, 0.1667, 0.3606], ["C", 0.3333, 0.5, 0.3606], ["C", 0.5, 0.8333, 0.3606], ["C", 0.5, 0.3333, 0.3606], ["C", 0.6667, 0.6667, 0.3606], ["C", 0.8333, 0.0, 0.3606], ["C", 0.6667, 0.1667, 0.3606], ["C", 0.8333, 0.5, 0.3606], ["C", 0.0, 0.8333, 0.3606], ["C", 0.0, 0.3333, 0.3606], ["H", 0.1667, 0.6667, 0.3375], ["H", 0.3333, 0.0, 0.3375], ["H", 0.1667, 0.1667, 0.3375], ["H", 0.3333, 0.5, 0.3375], ["H", 0.5, 0.8333, 0.3375], ["H", 0.5, 0.3333, 0.3375], ["H", 0.6667, 0.6667, 0.3375], ["H", 0.8333, 0.0, 0.3375], ["H", 0.6667, 0.1667, 0.3375], ["H", 0.8333, 0.5, 0.3375], ["H", 0.0, 0.8333, 0.3375], ["H", 0.0, 0.3333, 0.3375], ["Si", 0.0016, 0.5007, 0.9992], ["Si", 0.1609, 0.8377, 0.9985], ["Si", 0.9975, 0.9997, 0.0021], ["Si", 0.1709, 0.3358, 0.0], ["Si", 0.338, 0.6702, 0.9963], ["Si", 0.3342, 0.171, 0.0003], ["Si", 0.5058, 0.5049, 0.0019], ["Si", 0.6674, 0.8409, 0.9989], ["Si", 0.5007, 0.0019, 0.9997], ["Si", 0.6674, 0.3335, 0.9992], ["Si", 0.8276, 0.6643, 0.0021], ["Si", 0.8336, 0.1695, 0.0009], ["C", 0.1689, 0.6713, 0.0109], ["C", 0.3315, 0.0012, 0.0126], ["C", 0.166, 0.1672, 0.0138], ["C", 0.3367, 0.5035, 0.0127], ["C", 0.4998, 0.8352, 0.0128], ["C", 0.5016, 0.3363, 0.0138], ["C", 0.6672, 0.6727, 0.0141], ["C", 0.8332, 0.0025, 0.0139], ["C", 0.666, 0.1674, 0.0141], ["C", 0.8347, 0.501, 0.0134], ["C", 0.9958, 0.8316, 0.0141], ["C", 0.0035, 0.3363, 0.0134], ["Si", 0.1677, 0.668, 0.0531], ["Si", 0.333, 0.9998, 0.0539], ["Si", 0.1666, 0.167, 0.0546], ["Si", 0.3338, 0.501, 0.054], ["Si", 0.4997, 0.8334, 0.0537], ["Si", 0.5002, 0.3335, 0.0545], ["Si", 0.6666, 0.668, 0.0549], ["Si", 0.8328, 0.0002, 0.0546], ["Si", 0.6663, 0.1666, 0.0544], ["Si", 0.8338, 0.4999, 0.0543], ["Si", 0.9995, 0.8326, 0.0548], ["Si", 0.0007, 0.3341, 0.0542], ["C", 0.1667, 0.5, 0.0678], ["C", 0.3333, 0.8333, 0.0678], ["C", 0.1667, 1.0, 0.0678], ["C", 0.3333, 0.3333, 0.0678], ["C", 0.5, 0.6667, 0.0678], ["C", 0.5, 0.1667, 0.0678], ["C", 0.6667, 0.5, 0.0678], ["C", 0.8333, 0.8333, 0.0678], ["C", 0.6667, 1.0, 0.0678], ["C", 0.8333, 0.3333, 0.0678], ["C", 0.0, 0.6667, 0.0678], ["C", 0.0, 0.1667, 0.0678], ["Si", 0.1667, 0.5, 0.1087], ["Si", 0.3333, 0.8333, 0.1087], ["Si", 0.1667, 1.0, 0.1087], ["Si", 0.3333, 0.3333, 0.1087], ["Si", 0.5, 0.6667, 0.1087], ["Si", 0.5, 0.1667, 0.1087], ["Si", 0.6667, 0.5, 0.1087], ["Si", 0.8333, 0.8333, 0.1087], ["Si", 0.6667, 1.0, 0.1087], ["Si", 0.8333, 0.3333, 0.1087], ["Si", 0.0, 0.6667, 0.1087], ["Si", 0.0, 0.1667, 0.1087], ["C", 0.1667, 0.6667, 0.1223], ["C", 0.3333, 0.0, 0.1223], ["C", 0.1667, 0.1667, 0.1223], ["C", 0.3333, 0.5, 0.1223], ["C", 0.5, 0.8333, 0.1223], ["C", 0.5, 0.3333, 0.1223], ["C", 0.6667, 0.6667, 0.1223], ["C", 0.8333, 0.0, 0.1223], ["C", 0.6667, 0.1667, 0.1223], ["C", 0.8333, 0.5, 0.1223], ["C", 0.0, 0.8333, 0.1223], ["C", 0.0, 0.3333, 0.1223], ["Si", 0.1667, 0.6667, 0.1631], ["Si", 0.3333, 0.0, 0.1631], ["Si", 0.1667, 0.1667, 0.1631], ["Si", 0.3333, 0.5, 0.1631], ["Si", 0.5, 0.8333, 0.1631], ["Si", 0.5, 0.3333, 0.1631], ["Si", 0.6667, 0.6667, 0.1631], ["Si", 0.8333, 0.0, 0.1631], ["Si", 0.6667, 0.1667, 0.1631], ["Si", 0.8333, 0.5, 0.1631], ["Si", 0.0, 0.8333, 0.1631], ["Si", 0.0, 0.3333, 0.1631], ["C", 1.0, 0.5, 0.1766], ["C", 0.1667, 0.8333, 0.1766], ["C", 0.0, 0.0, 0.1766], ["C", 0.1667, 0.3333, 0.1766], ["C", 0.3333, 0.6667, 0.1766], ["C", 0.3333, 0.1667, 0.1766], ["C", 0.5, 0.5, 0.1766], ["C", 0.6667, 0.8333, 0.1766], ["C", 0.5, 1.0, 0.1766], ["C", 0.6667, 0.3333, 0.1766], ["C", 0.8333, 0.6667, 0.1766], ["C", 0.8333, 0.1667, 0.1766], ["Si", 1.0, 0.5, 0.2174], ["Si", 0.1667, 0.8333, 0.2174], ["Si", 0.0, 0.0, 0.2174], ["Si", 0.1667, 0.3333, 0.2174], ["Si", 0.3333, 0.6667, 0.2174], ["Si", 0.3333, 0.1667, 0.2174], ["Si", 0.5, 0.5, 0.2174], ["Si", 0.6667, 0.8333, 0.2174], ["Si", 0.5, 1.0, 0.2174], ["Si", 0.6667, 0.3333, 0.2174], ["Si", 0.8333, 0.6667, 0.2174], ["Si", 0.8333, 0.1667, 0.2174], ["C", 0.1667, 0.6667, 0.2311], ["C", 0.3333, 0.0, 0.2311], ["C", 0.1667, 0.1667, 0.2311], ["C", 0.3333, 0.5, 0.2311], ["C", 0.5, 0.8333, 0.2311], ["C", 0.5, 0.3333, 0.2311], ["C", 0.6667, 0.6667, 0.2311], ["C", 0.8333, 0.0, 0.2311], ["C", 0.6667, 0.1667, 0.2311], ["C", 0.8333, 0.5, 0.2311], ["C", 0.0, 0.8333, 0.2311], ["C", 0.0, 0.3333, 0.2311], ["H", 0.1667, 0.6667, 0.2542], ["H", 0.3333, 0.0, 0.2542], ["H", 0.1667, 0.1667, 0.2542], ["H", 0.3333, 0.5, 0.2542], ["H", 0.5, 0.8333, 0.2542], ["H", 0.5, 0.3333, 0.2542], ["H", 0.6667, 0.6667, 0.2542], ["H", 0.8333, 0.0, 0.2542], ["H", 0.6667, 0.1667, 0.2542], ["H", 0.8333, 0.5, 0.2542], ["H", 0.0, 0.8333, 0.2542], ["H", 0.0, 0.3333, 0.2542], ["Mg", 0.3288, 0.4586, 0.6526], ["Mg", 0.5818, 0.0743, 0.7964], ["O", 0.619, 0.3307, 0.87], ["O", 0.6239, 0.5861, 0.6818], ["O", 0.4934, 0.5172, 0.8541], ["O", 0.2793, 0.261, 0.9034], ["B", 0.8191, 0.1075, 0.9053], ["B", 0.1172, 0.681, 0.7531], ["O", 0.0197, 0.2335, 0.6861], ["B", 0.7502, 0.2519, 0.7442], ["N", 0.8239, 0.3817, 0.7253], ["N", 0.4578, 0.6976, 0.8826], ["O", 0.3322, 0.6064, 0.6771], ["O", 0.5402, 0.0212, 0.6268], ["O", 0.1814, 0.3391, 0.9645], ["O", 0.7708, 0.4898, 0.9075], ["O", 0.8788, 0.6328, 0.72], ["O", 0.1697, 0.3896, 0.7234], ["O", 0.3065, 0.2234, 0.8393], ["O", 0.4623, 0.9484, 0.7237], ["O", 0.6696, 0.1044, 0.6705], ["O", 0.8329, 0.1625, 0.8511], ["O", 0.0123, 0.6808, 0.9044], ["B", 0.8214, 0.8845, 0.6442], ["Mg", 0.5087, 0.7246, 0.9344], ["O", 0.6397, 0.7568, 0.7165], ["B", 0.3887, 0.7707, 0.8767], ["N", 0.2753, 0.2956, 0.6868], ["Mg", 0.6724, 0.1858, 0.8662], ["B", 0.8043, 0.503, 0.7348], ["O", 0.88, 0.5819, 0.8613], ["Mg", 0.3571, 0.732, 0.7113], ["O", 0.7126, 0.1462, 0.9061], ["O", 0.6679, 0.6724, 0.9262], ["Mg", 0.6188, 0.9242, 0.743], ["O", 0.6004, 0.7574, 0.8365], ["O", 0.0403, 0.9398, 0.9207], ["B", 0.3055, 0.1832, 0.678], ["O", 0.3532, 0.6688, 0.9616], ["O", 0.5016, 0.009, 0.9641], ["Mg", 0.6723, 0.1739, 0.9465], ["B", 0.3859, 0.9768, 0.7443], ["N", 0.3539, 0.1455, 0.6259], ["B", 0.1035, 0.1448, 0.7792], ["Mg", 0.21, 0.8949, 0.7947], ["O", 0.6688, 0.3316, 0.9648], ["Mg", 0.1629, 0.8824, 0.8904], ["B", 0.9567, 0.6187, 0.6411], ["O", 0.3333, 0.6742, 0.6288], ["B", 0.4821, 0.2374, 0.6427], ["O", 0.7531, 0.1301, 0.7349], ["Mg", 0.6096, 0.4292, 0.8348], ["B", 0.342, 0.7117, 0.6584], ["O", 0.8529, 0.6474, 0.6266], ["B", 0.3778, 0.2126, 0.9063], ["N", 0.3277, 0.8492, 0.8702], ["B", 0.8913, 0.586, 0.8909], ["N", 0.3174, 0.0092, 0.8301], ["Mg", 0.6959, 0.9478, 0.8558], ["N", 0.4669, 0.6983, 0.7559], ["B", 0.8889, 0.4732, 0.8465], ["O", 0.5419, 0.355, 0.7957], ["Mg", 0.2947, 0.3624, 0.8636], ["O", 0.6966, 0.9754, 0.7872], ["B", 0.6939, 0.7305, 0.6895], ["Mg", 0.8895, 0.7473, 0.7556], ["O", 0.8037, 0.1591, 0.6269], ["O", 0.9715, 0.4188, 0.8576], ["O", 0.1679, 0.3255, 0.628], ["N", 0.8114, 0.8433, 0.674], ["B", 0.534, 0.6463, 0.7363], ["O", 0.8351, 0.174, 0.9659], ["Mg", 0.8897, 0.4775, 0.7843], ["B", 0.6684, 0.6111, 0.9511], ["Mg", 0.9777, 0.6432, 0.9451], ["N", 0.1365, 0.8541, 0.9608], ["O", 0.9581, 0.1062, 0.7824], ["Mg", 0.4901, 0.4055, 0.7011], ["Mg", 0.4617, 0.0318, 0.6831], ["O", 0.5321, 0.5179, 0.9648], ["B", 0.394, 0.9566, 0.8468], ["O", 0.1322, 0.0098, 0.8642], ["O", 0.0002, 0.4938, 0.9635], ["Mg", 0.3394, 0.2145, 0.7976], ["N", 0.4671, 0.2376, 0.6734], ["B", 0.6444, 0.3708, 0.775], ["O", 0.6223, 0.3276, 0.6283], ["B", 0.1524, 0.3061, 0.7005], ["Mg", 0.0094, 0.3245, 0.9471], ["Mg", 0.9938, 0.5538, 0.7019], ["O", 0.6877, 0.8294, 0.628], ["O", 0.9906, 0.9828, 0.9661], ["O", 0.3978, 0.9571, 0.7731], ["Mg", 0.3027, 0.4545, 0.7549], ["O", 0.9943, 0.5272, 0.6275], ["Mg", 0.005, 0.8543, 0.6882], ["B", 0.2384, 0.0128, 0.6411], ["O", 0.8031, 0.6512, 0.965], ["B", 0.0646, 0.9296, 0.9495], ["O", 0.1768, 0.8801, 0.6264], ["O", 0.5458, 0.0151, 0.841], ["O", 0.9581, 0.1946, 0.9141], ["B", 0.5193, 0.6556, 0.8575], ["N", 0.7393, 0.5098, 0.7618], ["O", 0.9919, 0.6625, 0.6682], ["O", 0.1642, 0.6698, 0.7282], ["B", 0.9666, 0.2825, 0.8559], ["O", 0.6724, 0.8475, 0.9636], ["N", 0.1608, 0.0449, 0.7753], ["Mg", 0.0764, 0.1515, 0.6543], ["O", 0.3326, 0.1765, 0.965], ["N", 0.2008, 0.0342, 0.6695], ["O", 0.5163, 0.3309, 0.9148], ["B", 0.8292, 0.9778, 0.783], ["B", 0.246, 0.0776, 0.8454], ["O", 0.491, 0.5029, 0.7352], ["O", 0.2897, 0.016, 0.7334], ["O", 0.8082, 0.4264, 0.8225], ["B", 0.1582, 0.9957, 0.7459], ["Mg", 0.5964, 0.7558, 0.7928], ["O", 0.7854, 0.9686, 0.896], ["O", 0.4905, 0.4954, 0.6265], ["Mg", 0.0643, 0.1126, 0.8912], ["O", 0.0364, 0.9168, 0.7304], ["N", 0.063, 0.6892, 0.778], ["N", 0.956, 0.9796, 0.6293], ["Mg", 0.6639, 0.5297, 0.646], ["O", 0.8075, 0.8406, 0.7797], ["Mg", 0.3498, 0.3475, 0.9453], ["O", 0.3493, 0.0753, 0.9072], ["B", 0.6726, 0.0934, 0.6416], ["Mg", 0.3405, 0.0134, 0.9473], ["O", 0.2098, 0.2886, 0.7818], ["O", 0.3561, 0.831, 0.6711], ["Mg", 0.8335, 0.2041, 0.6973], ["B", 0.6362, 0.3861, 0.8971], ["O", 0.0874, 0.2775, 0.8618], ["Mg", 0.8246, 0.8895, 0.933], ["N", 0.677, 0.2545, 0.7705]]}, "structure_after_r2scan": {"lattice_angstrom": [[9.228, 5.328, 0.0], [-9.228, 5.328, 0.0], [0.0, 0.0, 46.318]], "sites_fractional": [["Si", 0.9986, 0.5017, 0.5917], ["Si", 0.1698, 0.8429, 0.5913], ["Si", 0.9889, 0.995, 0.5935], ["Si", 0.1656, 0.3292, 0.5932], ["Si", 0.3324, 0.6692, 0.5929], ["Si", 0.3344, 0.1627, 0.5899], ["Si", 0.4949, 0.4987, 0.5914], ["Si", 0.671, 0.8328, 0.5928], ["Si", 0.5066, 0.0019, 0.5915], ["Si", 0.6562, 0.3297, 0.5913], ["Si", 0.8382, 0.6644, 0.5902], ["Si", 0.8288, 0.1656, 0.5913], ["C", 0.1662, 0.6702, 0.5793], ["C", 0.3383, 0.9985, 0.5769], ["C", 0.1631, 0.1613, 0.5792], ["C", 0.3295, 0.5007, 0.5788], ["C", 0.5019, 0.8319, 0.5794], ["C", 0.4959, 0.3337, 0.5771], ["C", 0.6683, 0.6645, 0.579], ["C", 0.8294, 0.0006, 0.5775], ["C", 0.6657, 0.1697, 0.5775], ["C", 0.8288, 0.4941, 0.5781], ["C", 0.9993, 0.8335, 0.5779], ["C", 0.9994, 0.3335, 0.5798], ["Si", 0.1669, 0.6676, 0.5378], ["Si", 0.3344, 0.9992, 0.5368], ["Si", 0.1653, 0.1652, 0.538], ["Si", 0.3324, 0.5, 0.5378], ["Si", 0.5005, 0.833, 0.5379], ["Si", 0.4992, 0.3334, 0.5369], ["Si", 0.6672, 0.6665, 0.5377], ["Si", 0.8326, 1.0, 0.5374], ["Si", 0.6663, 0.1674, 0.537], ["Si", 0.8319, 0.4981, 0.5372], ["Si", 0.9999, 0.8337, 0.5373], ["Si", 1.0, 0.3333, 0.538], ["C", 0.1667, 0.5, 0.5238], ["C", 0.3333, 0.8333, 0.5238], ["C", 0.1667, 1.0, 0.5238], ["C", 0.3333, 0.3333, 0.5238], ["C", 0.5, 0.6667, 0.5238], ["C", 0.5, 0.1667, 0.5238], ["C", 0.6667, 0.5, 0.5238], ["C", 0.8333, 0.8333, 0.5238], ["C", 0.6667, 1.0, 0.5238], ["C", 0.8333, 0.3333, 0.5238], ["C", 0.0, 0.6667, 0.5238], ["C", 0.0, 0.1667, 0.5238], ["Si", 0.1667, 0.5, 0.4829], ["Si", 0.3333, 0.8333, 0.4829], ["Si", 0.1667, 1.0, 0.4829], ["Si", 0.3333, 0.3333, 0.4829], ["Si", 0.5, 0.6667, 0.4829], ["Si", 0.5, 0.1667, 0.4829], ["Si", 0.6667, 0.5, 0.4829], ["Si", 0.8333, 0.8333, 0.4829], ["Si", 0.6667, 1.0, 0.4829], ["Si", 0.8333, 0.3333, 0.4829], ["Si", 0.0, 0.6667, 0.4829], ["Si", 0.0, 0.1667, 0.4829], ["C", 0.1667, 0.6667, 0.4693], ["C", 0.3333, 0.0, 0.4693], ["C", 0.1667, 0.1667, 0.4693], ["C", 0.3333, 0.5, 0.4693], ["C", 0.5, 0.8333, 0.4693], ["C", 0.5, 0.3333, 0.4693], ["C", 0.6667, 0.6667, 0.4693], ["C", 0.8333, 0.0, 0.4693], ["C", 0.6667, 0.1667, 0.4693], ["C", 0.8333, 0.5, 0.4693], ["C", 0.0, 0.8333, 0.4693], ["C", 0.0, 0.3333, 0.4693], ["Si", 0.1667, 0.6667, 0.4286], ["Si", 0.3333, 0.0, 0.4286], ["Si", 0.1667, 0.1667, 0.4286], ["Si", 0.3333, 0.5, 0.4286], ["Si", 0.5, 0.8333, 0.4286], ["Si", 0.5, 0.3333, 0.4286], ["Si", 0.6667, 0.6667, 0.4286], ["Si", 0.8333, 0.0, 0.4286], ["Si", 0.6667, 0.1667, 0.4286], ["Si", 0.8333, 0.5, 0.4286], ["Si", 0.0, 0.8333, 0.4286], ["Si", 0.0, 0.3333, 0.4286], ["C", 1.0, 0.5, 0.4151], ["C", 0.1667, 0.8333, 0.4151], ["C", 0.0, 0.0, 0.4151], ["C", 0.1667, 0.3333, 0.4151], ["C", 0.3333, 0.6667, 0.4151], ["C", 0.3333, 0.1667, 0.4151], ["C", 0.5, 0.5, 0.4151], ["C", 0.6667, 0.8333, 0.4151], ["C", 0.5, 1.0, 0.4151], ["C", 0.6667, 0.3333, 0.4151], ["C", 0.8333, 0.6667, 0.4151], ["C", 0.8333, 0.1667, 0.4151], ["Si", 1.0, 0.5, 0.3742], ["Si", 0.1667, 0.8333, 0.3742], ["Si", 0.0, 0.0, 0.3742], ["Si", 0.1667, 0.3333, 0.3742], ["Si", 0.3333, 0.6667, 0.3742], ["Si", 0.3333, 0.1667, 0.3742], ["Si", 0.5, 0.5, 0.3742], ["Si", 0.6667, 0.8333, 0.3742], ["Si", 0.5, 1.0, 0.3742], ["Si", 0.6667, 0.3333, 0.3742], ["Si", 0.8333, 0.6667, 0.3742], ["Si", 0.8333, 0.1667, 0.3742], ["C", 0.1667, 0.6667, 0.3606], ["C", 0.3333, 0.0, 0.3606], ["C", 0.1667, 0.1667, 0.3606], ["C", 0.3333, 0.5, 0.3606], ["C", 0.5, 0.8333, 0.3606], ["C", 0.5, 0.3333, 0.3606], ["C", 0.6667, 0.6667, 0.3606], ["C", 0.8333, 0.0, 0.3606], ["C", 0.6667, 0.1667, 0.3606], ["C", 0.8333, 0.5, 0.3606], ["C", 0.0, 0.8333, 0.3606], ["C", 0.0, 0.3333, 0.3606], ["H", 0.1667, 0.6667, 0.3375], ["H", 0.3333, 0.0, 0.3375], ["H", 0.1667, 0.1667, 0.3375], ["H", 0.3333, 0.5, 0.3375], ["H", 0.5, 0.8333, 0.3375], ["H", 0.5, 0.3333, 0.3375], ["H", 0.6667, 0.6667, 0.3375], ["H", 0.8333, 0.0, 0.3375], ["H", 0.6667, 0.1667, 0.3375], ["H", 0.8333, 0.5, 0.3375], ["H", 0.0, 0.8333, 0.3375], ["H", 0.0, 0.3333, 0.3375], ["Si", 0.0017, 0.4985, 0.9992], ["Si", 0.1608, 0.8355, 0.9987], ["Si", 0.9976, 0.9981, 0.0019], ["Si", 0.1705, 0.3342, 1.0], ["Si", 0.338, 0.6688, 0.9964], ["Si", 0.3344, 0.1693, 0.0004], ["Si", 0.5055, 0.5033, 0.0018], ["Si", 0.6675, 0.8391, 0.9988], ["Si", 0.5016, 0.0005, 0.9998], ["Si", 0.6677, 0.3326, 0.9993], ["Si", 0.8275, 0.6628, 0.0022], ["Si", 0.8336, 0.1677, 0.0008], ["C", 0.1688, 0.6695, 0.011], ["C", 0.3321, 0.9999, 0.0126], ["C", 0.1661, 0.1657, 0.0137], ["C", 0.3365, 0.502, 0.0127], ["C", 0.5002, 0.8339, 0.0128], ["C", 0.5016, 0.335, 0.0138], ["C", 0.6669, 0.671, 0.0141], ["C", 0.8336, 0.0011, 0.0137], ["C", 0.6665, 0.1663, 0.0141], ["C", 0.835, 0.5, 0.0135], ["C", 0.9955, 0.8304, 0.0142], ["C", 0.0032, 0.3345, 0.0134], ["Si", 0.1676, 0.6676, 0.0531], ["Si", 0.333, 0.9995, 0.0539], ["Si", 0.1664, 0.1667, 0.0545], ["Si", 0.3339, 0.5007, 0.0539], ["Si", 0.4998, 0.8332, 0.0537], ["Si", 0.5002, 0.3333, 0.0544], ["Si", 0.6665, 0.6678, 0.0548], ["Si", 0.8328, 1.0, 0.0544], ["Si", 0.6664, 0.1664, 0.0543], ["Si", 0.8339, 0.4997, 0.0543], ["Si", 0.9992, 0.8322, 0.0548], ["Si", 0.0007, 0.3337, 0.0542], ["C", 0.1667, 0.5, 0.0678], ["C", 0.3333, 0.8333, 0.0678], ["C", 0.1667, 1.0, 0.0678], ["C", 0.3333, 0.3333, 0.0678], ["C", 0.5, 0.6667, 0.0678], ["C", 0.5, 0.1667, 0.0678], ["C", 0.6667, 0.5, 0.0678], ["C", 0.8333, 0.8333, 0.0678], ["C", 0.6667, 1.0, 0.0678], ["C", 0.8333, 0.3333, 0.0678], ["C", 0.0, 0.6667, 0.0678], ["C", 0.0, 0.1667, 0.0678], ["Si", 0.1667, 0.5, 0.1087], ["Si", 0.3333, 0.8333, 0.1087], ["Si", 0.1667, 1.0, 0.1087], ["Si", 0.3333, 0.3333, 0.1087], ["Si", 0.5, 0.6667, 0.1087], ["Si", 0.5, 0.1667, 0.1087], ["Si", 0.6667, 0.5, 0.1087], ["Si", 0.8333, 0.8333, 0.1087], ["Si", 0.6667, 1.0, 0.1087], ["Si", 0.8333, 0.3333, 0.1087], ["Si", 0.0, 0.6667, 0.1087], ["Si", 0.0, 0.1667, 0.1087], ["C", 0.1667, 0.6667, 0.1223], ["C", 0.3333, 0.0, 0.1223], ["C", 0.1667, 0.1667, 0.1223], ["C", 0.3333, 0.5, 0.1223], ["C", 0.5, 0.8333, 0.1223], ["C", 0.5, 0.3333, 0.1223], ["C", 0.6667, 0.6667, 0.1223], ["C", 0.8333, 0.0, 0.1223], ["C", 0.6667, 0.1667, 0.1223], ["C", 0.8333, 0.5, 0.1223], ["C", 0.0, 0.8333, 0.1223], ["C", 0.0, 0.3333, 0.1223], ["Si", 0.1667, 0.6667, 0.1631], ["Si", 0.3333, 0.0, 0.1631], ["Si", 0.1667, 0.1667, 0.1631], ["Si", 0.3333, 0.5, 0.1631], ["Si", 0.5, 0.8333, 0.1631], ["Si", 0.5, 0.3333, 0.1631], ["Si", 0.6667, 0.6667, 0.1631], ["Si", 0.8333, 0.0, 0.1631], ["Si", 0.6667, 0.1667, 0.1631], ["Si", 0.8333, 0.5, 0.1631], ["Si", 0.0, 0.8333, 0.1631], ["Si", 0.0, 0.3333, 0.1631], ["C", 1.0, 0.5, 0.1766], ["C", 0.1667, 0.8333, 0.1766], ["C", 0.0, 0.0, 0.1766], ["C", 0.1667, 0.3333, 0.1766], ["C", 0.3333, 0.6667, 0.1766], ["C", 0.3333, 0.1667, 0.1766], ["C", 0.5, 0.5, 0.1766], ["C", 0.6667, 0.8333, 0.1766], ["C", 0.5, 1.0, 0.1766], ["C", 0.6667, 0.3333, 0.1766], ["C", 0.8333, 0.6667, 0.1766], ["C", 0.8333, 0.1667, 0.1766], ["Si", 1.0, 0.5, 0.2174], ["Si", 0.1667, 0.8333, 0.2174], ["Si", 0.0, 0.0, 0.2174], ["Si", 0.1667, 0.3333, 0.2174], ["Si", 0.3333, 0.6667, 0.2174], ["Si", 0.3333, 0.1667, 0.2174], ["Si", 0.5, 0.5, 0.2174], ["Si", 0.6667, 0.8333, 0.2174], ["Si", 0.5, 1.0, 0.2174], ["Si", 0.6667, 0.3333, 0.2174], ["Si", 0.8333, 0.6667, 0.2174], ["Si", 0.8333, 0.1667, 0.2174], ["C", 0.1667, 0.6667, 0.2311], ["C", 0.3333, 0.0, 0.2311], ["C", 0.1667, 0.1667, 0.2311], ["C", 0.3333, 0.5, 0.2311], ["C", 0.5, 0.8333, 0.2311], ["C", 0.5, 0.3333, 0.2311], ["C", 0.6667, 0.6667, 0.2311], ["C", 0.8333, 0.0, 0.2311], ["C", 0.6667, 0.1667, 0.2311], ["C", 0.8333, 0.5, 0.2311], ["C", 0.0, 0.8333, 0.2311], ["C", 0.0, 0.3333, 0.2311], ["H", 0.1667, 0.6667, 0.2542], ["H", 0.3333, 0.0, 0.2542], ["H", 0.1667, 0.1667, 0.2542], ["H", 0.3333, 0.5, 0.2542], ["H", 0.5, 0.8333, 0.2542], ["H", 0.5, 0.3333, 0.2542], ["H", 0.6667, 0.6667, 0.2542], ["H", 0.8333, 0.0, 0.2542], ["H", 0.6667, 0.1667, 0.2542], ["H", 0.8333, 0.5, 0.2542], ["H", 0.0, 0.8333, 0.2542], ["H", 0.0, 0.3333, 0.2542], ["Mg", 0.3295, 0.4532, 0.6526], ["Mg", 0.5917, 0.0726, 0.7965], ["O", 0.631, 0.3298, 0.8696], ["O", 0.6288, 0.581, 0.682], ["O", 0.5041, 0.5127, 0.8553], ["O", 0.2887, 0.2585, 0.9039], ["B", 0.8211, 0.1024, 0.9055], ["B", 0.1295, 0.6792, 0.7528], ["O", 0.023, 0.2335, 0.6866], ["B", 0.7559, 0.2496, 0.7446], ["N", 0.8279, 0.3782, 0.7252], ["N", 0.4604, 0.6898, 0.8829], ["O", 0.3294, 0.6008, 0.6764], ["O", 0.5428, 0.0209, 0.6269], ["O", 0.1801, 0.3356, 0.9645], ["O", 0.7819, 0.487, 0.9075], ["O", 0.8887, 0.6317, 0.7204], ["O", 0.174, 0.3889, 0.7241], ["O", 0.3126, 0.2187, 0.8392], ["O", 0.4689, 0.9415, 0.7233], ["O", 0.6734, 0.1043, 0.6706], ["O", 0.8425, 0.1603, 0.8518], ["O", 0.0236, 0.6766, 0.9049], ["B", 0.823, 0.8823, 0.6442], ["Mg", 0.5106, 0.7218, 0.9347], ["O", 0.6457, 0.7513, 0.717], ["B", 0.3928, 0.7641, 0.8769], ["N", 0.2782, 0.2933, 0.6875], ["Mg", 0.6791, 0.1808, 0.8664], ["B", 0.8122, 0.5013, 0.735], ["O", 0.8922, 0.5834, 0.8615], ["Mg", 0.3629, 0.7289, 0.71], ["O", 0.7203, 0.1487, 0.9066], ["O", 0.669, 0.6681, 0.9259], ["Mg", 0.6252, 0.9193, 0.7437], ["O", 0.6087, 0.7523, 0.8377], ["O", 0.0406, 0.9334, 0.9205], ["B", 0.3053, 0.1793, 0.6783], ["O", 0.3534, 0.6684, 0.9617], ["O", 0.5032, 0.0077, 0.9642], ["Mg", 0.6726, 0.1733, 0.9466], ["B", 0.3931, 0.97, 0.7441], ["N", 0.3529, 0.1443, 0.6262], ["B", 0.1133, 0.1439, 0.7796], ["Mg", 0.2228, 0.8954, 0.7942], ["O", 0.6697, 0.3309, 0.965], ["Mg", 0.1691, 0.8775, 0.8904], ["B", 0.9575, 0.6159, 0.6409], ["O", 0.3323, 0.672, 0.6283], ["B", 0.4817, 0.2342, 0.6428], ["O", 0.7573, 0.1262, 0.7357], ["Mg", 0.6229, 0.4323, 0.835], ["B", 0.342, 0.7078, 0.6576], ["O", 0.8546, 0.6466, 0.6266], ["B", 0.3877, 0.2097, 0.9065], ["N", 0.3322, 0.8435, 0.8703], ["B", 0.903, 0.5838, 0.891], ["N", 0.327, 0.0058, 0.8305], ["Mg", 0.707, 0.9464, 0.8547], ["N", 0.4786, 0.6946, 0.7571], ["B", 0.9001, 0.4733, 0.847], ["O", 0.5533, 0.3582, 0.7965], ["Mg", 0.3038, 0.3587, 0.8638], ["O", 0.7066, 0.9716, 0.7888], ["B", 0.6978, 0.7254, 0.6897], ["Mg", 0.8954, 0.7453, 0.7553], ["O", 0.8061, 0.1601, 0.6268], ["O", 0.9776, 0.4157, 0.8593], ["O", 0.1685, 0.3222, 0.6281], ["N", 0.8134, 0.8391, 0.6739], ["B", 0.5419, 0.6408, 0.7369], ["O", 0.8346, 0.1721, 0.9658], ["Mg", 0.9022, 0.479, 0.7844], ["B", 0.6684, 0.6067, 0.951], ["Mg", 0.9771, 0.6386, 0.9453], ["N", 0.1366, 0.8505, 0.961], ["O", 0.9677, 0.1018, 0.7833], ["Mg", 0.4945, 0.4001, 0.7011], ["Mg", 0.4668, 0.0288, 0.6828], ["O", 0.5315, 0.5147, 0.9646], ["B", 0.4017, 0.9517, 0.8472], ["O", 0.1403, 0.0055, 0.8643], ["O", 0.0006, 0.4902, 0.9636], ["Mg", 0.3504, 0.2171, 0.7976], ["N", 0.4667, 0.2319, 0.6736], ["B", 0.6548, 0.3722, 0.7756], ["O", 0.6226, 0.3259, 0.6283], ["B", 0.1555, 0.3047, 0.7012], ["Mg", 0.0085, 0.3202, 0.9467], ["Mg", 0.9986, 0.5496, 0.7016], ["O", 0.6888, 0.8293, 0.6281], ["O", 0.9905, 0.979, 0.9658], ["O", 0.41, 0.955, 0.7729], ["Mg", 0.3098, 0.4517, 0.755], ["O", 0.9951, 0.5252, 0.6272], ["Mg", 0.0079, 0.8506, 0.6884], ["B", 0.237, 0.0107, 0.6411], ["O", 0.803, 0.6483, 0.965], ["B", 0.0649, 0.9252, 0.9494], ["O", 0.1762, 0.8782, 0.6263], ["O", 0.5536, 0.0091, 0.8416], ["O", 0.9614, 0.185, 0.9144], ["B", 0.5269, 0.6501, 0.8586], ["N", 0.7502, 0.5106, 0.7622], ["O", 0.9927, 0.6576, 0.6681], ["O", 0.172, 0.6652, 0.7276], ["B", 0.9755, 0.281, 0.857], ["O", 0.673, 0.8439, 0.9636], ["N", 0.1753, 0.0484, 0.775], ["Mg", 0.0753, 0.149, 0.6545], ["O", 0.3335, 0.1737, 0.9651], ["N", 0.1997, 0.031, 0.6696], ["O", 0.5272, 0.3261, 0.9143], ["B", 0.8388, 0.9736, 0.7842], ["B", 0.2543, 0.0737, 0.8454], ["O", 0.4948, 0.4964, 0.7353], ["O", 0.2922, 0.0028, 0.7333], ["O", 0.8227, 0.4287, 0.8226], ["B", 0.1648, 0.9924, 0.7459], ["Mg", 0.6065, 0.7501, 0.7938], ["O", 0.7792, 0.9615, 0.8964], ["O", 0.4917, 0.4946, 0.6265], ["Mg", 0.0746, 0.1104, 0.8915], ["O", 0.0412, 0.9172, 0.7307], ["N", 0.0763, 0.6887, 0.7777], ["N", 0.9572, 0.9778, 0.6294], ["Mg", 0.6654, 0.528, 0.6457], ["O", 0.818, 0.8367, 0.7811], ["Mg", 0.3476, 0.3419, 0.9456], ["O", 0.356, 0.0714, 0.9078], ["B", 0.6756, 0.0938, 0.6416], ["Mg", 0.3403, 0.0091, 0.9479], ["O", 0.2166, 0.2883, 0.7826], ["O", 0.3608, 0.8287, 0.6705], ["Mg", 0.8358, 0.2011, 0.6979], ["B", 0.6472, 0.3832, 0.8968], ["O", 0.0968, 0.2768, 0.8629], ["Mg", 0.8253, 0.8857, 0.9329], ["N", 0.6853, 0.2545, 0.7711]]}, "definitions": "The barrier for holes is the channel's valence edge less the insulator's, and that for electrons is the insulator's conduction edge less the channel's. By our own rule, the glass's valence edge passes over one filled level for every 20 anions, which in oxides usually puts it 0.2 to 0.7 eV under the highest, and with nitrogen can put it further. Its conduction edge passes over up to as many empty levels that are spread over fewer than ten atoms.", "run_times": ["r²SCAN and HSE06 on the channel's crystal (8 atoms): 8 s on 16 vCPUs (Intel Xeon).", "melt, quench and vibrations of the glass with PET-MAD, 6 runs (137 atoms): 1,331 to 2,767 s each on 4 vCPUs (AMD EPYC, Intel Xeon).", "r²SCAN relaxation of the glass in the DFT code, 6 runs (137 atoms): 206 to 700 s each on 16 vCPUs (AMD EPYC, Intel Xeon).", "levels of the glass in the DFT code, once with HSE06 and twice with dielectric-dependent PBE0, 6 runs (137 atoms): 286 to 802 s each on 16 vCPUs (AMD EPYC, Intel Xeon).", "melt and quench of the insulator on the channel with PET-MAD, 10 runs (307 atoms): 1,260 to 2,042 s each on 16 vCPUs (AMD EPYC).", "r²SCAN relaxation of the stack in the DFT code, 10 runs (403 atoms): 172 to 356 s each on 16 vCPUs (AMD EPYC, Intel Xeon)."]}